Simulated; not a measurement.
{"formula": "Ba3InN", "space_group": "C2/m", "property": "relaxed structure and formation energy", "method": {"name": "r²SCAN+rVV10", "program": "dft", "known_error": "On compounds with a large volume per atom in our tests, it missed measured formation enthalpies by 0.06 eV per atom and volumes by 1.7% on average. Its competing phases and elements may have used one too. Put on one zero, their energies agreed within 0.13 meV per atom in nine of ten, but about one magnetic run in fifty ended in another state."}, "notes": ["A learned potential took the relaxation's first steps, and DFT finished it. No distortion of lower symmetry was looked for, except any that an order of spins or orbitals brings, so the crystal may be unstable against one.", "The hull is built from a list of measured and predicted phases of these elements, in the same method. Most of those were relaxed by a learned potential and then loosely by DFT, which in a few left the potential's cell as it was.", "The states at the Fermi level are averaged over about 0.1 eV.", "A label such as Ba1 counts that element's sites, in the structure's order.", "The formation energy is relative to bcc Ba, fcc In and N₂ molecules.", "r²SCAN+rVV10 can give a metal moments that are too large, or that the real one lacks, and can choose the wrong order."], "structure": {"cell": {"a": 13.318, "b": 7.867, "c": 6.749, "beta": 95.15}, "sites": [["Ba", "4i", 0.1553, 0, 0.2802], ["Ba", "8j", 0.0797, 0.2311, 0.765], ["In", "4i", 0.339, 0, 0.7483], ["N", "2a", 0, 0, 0], ["N", "2c", 0, 0, 0.5]], "relaxed_in": "r²SCAN+rVV10", "before_relaxation": {"source": "a calculated one from the Alexandria database", "space_group": "C2/m", "cell": {"a": 13.359, "b": 8.191, "c": 6.956, "beta": 100.74}, "sites": [["Ba", "4i", 0.1564, 0, 0.3159], ["Ba", "8j", 0.0833, 0.2248, 0.7846], ["In", "4i", 0.3565, 0, 0.7671], ["N", "2a", 0, 0, 0], ["N", "2c", 0, 0, 0.5]]}}, "values": {"formation_energy_eV_per_atom": -0.632, "energy_above_hull_meV_per_atom": 0, "cohesive_energy_eV_per_atom": 3.46, "band_gap_eV": 0.0, "states_at_fermi_level_per_eV_per_atom": 0.41, "unenhanced_sommerfeld_coefficient_mJ_per_K2_per_mol_of_atoms": 0.96, "density_g_per_cm3": 5.1, "volume_Å3_per_atom": 35.21, "magnetic_order": "antiferromagnetic", "kind_of_order_is_decided_in_this_method": true, "net_moment_μB_per_formula_unit": 0.0, "dimensions_of_bonding": 3, "is_polar": false, "nearest_neighbours_Å": {"Ba–N": 2.65, "Ba–In": 3.82}, "neighbours": {"Ba1": "2 N at 2.65 and 2.67 Å (79° apart), 6 Ba (2 at 3.61, 2 at 3.95 and 2 at 3.97 Å) and 3 In (1 at 3.82 and 2 at 3.94 Å)", "Ba2": "2 N at 2.69 and 2.70 Å (77° apart), 8 Ba at 3.61 to 4.23 Å and 4 In at 3.83 to 4.28 Å", "In": "11 Ba at 3.82 to 4.28 Å", "N1": "6 Ba (2 at 2.67 and 4 at 2.69 Å) [NBa₆ octahedron, angles 85 to 95°]", "N2": "6 Ba (2 at 2.65 and 4 at 2.70 Å) [NBa₆ octahedron, angles 85 to 95°]"}, "lowest_mixture_of_other_formulas": [{"formula": "Ba2N", "space_group": "R-3m", "share_of_atoms": 0.45, "formation_energy_eV_per_atom": -0.637, "structure_is_from": "the Materials Project"}, {"formula": "Ba6In5N", "space_group": "R-3c", "share_of_atoms": 0.4, "formation_energy_eV_per_atom": -0.642, "structure_is_from": "the Materials Project"}, {"formula": "Ba6In2N", "space_group": "Fm-3m", "share_of_atoms": 0.15, "formation_energy_eV_per_atom": -0.517, "structure_is_from": "Alexandria"}], "energy_above_that_mixture_meV_per_atom": -11}, "notes_on_the_results": {"notes": ["Another structure of this formula, one from Alexandria in space group C2/m too, with much the same sites, lies 8 meV per atom above the crystal.", "The relaxed crystal is itself among the listed phases, one from our own calculations."]}, "run_times": {"relaxation_and_ground_state": ["The learned potential PET-MAD, first guess at the structure, which DFT may not use (10 atoms): 13 s on 4 vCPUs (AMD EPYC).", "r²SCAN+rVV10 single point (10 atoms, 30 k-points, spin-polarised): 21 s on 4 vCPUs (AMD EPYC).", "r²SCAN+rVV10 single point, 26 runs (light settings): from 7 s (10 atoms, 135 k-points) to 33 s (20 atoms, 96 k-points, spin-polarised) on 16 vCPUs (AMD EPYC), summing to 8.5 min.", "r²SCAN+rVV10 relaxation, 4 runs (spin-polarised): from 36 s (10 atoms, 288 k-points, 2 steps) to 53 s (20 atoms, 160 k-points, 2 steps) on 16 vCPUs (AMD EPYC), summing to 3.0 min.", "r²SCAN+rVV10 single point with band energies (20 atoms, 160 k-points, bands at 109 k-points, spin-polarised): 2.2 min on 16 vCPUs (AMD EPYC).", "Together these used 3.7 vCPU-hours."]}}